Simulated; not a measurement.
{"formula": "Al5As3S3", "space_group": "Pmm2", "property": "point defect", "of": {"defect": "interstitial H"}, "method": {"name": "HSE06 supercell at one k-point, with the atoms held where r²SCAN left them after a search in PBEsol, and corrected for its size", "program": "VASP 6.6.1, with our DFT code for the band gap and the permittivities, and pydefect 0.10.1 for the correction", "known_error": "Hydrogen's levels were 0.09 eV from measured ones on average in eight semiconductors."}, "notes": ["Charges from +1 to −1 were calculated, in a supercell of 55 atoms whose images lie 9.6 Å apart. There, at one mean-value k-point, away from Γ, VASP relaxed twelve defect structures with PBEsol, and then, with r²SCAN, the best at each charge that the defect held. A relaxation stops, often at its first step in the second functional, once it is predicted to gain under 4 meV more in the first or 8 meV in the second, and that gain is counted. One that runs out of steps may have up to 50 meV left. The size correction (after Kumagai and Oba) uses a static permittivity of 8.0 to 9.6 by axis.", "Only its likeliest places were calculated, so a lower one may have been missed. Only the nearest neighbours are listed, so longer bonds may be left out.", "The remaining notes are on the crystal's structure and ground state.", "The gap in r²SCAN is typically 20 to 30% too narrow, by our tests."], "caution": "Some of these results are doubtful; see the notes after them.", "structure": {"cell": {"a": 3.878, "b": 11.617, "c": 5.583}, "sites": [["Al", "1a", 0, 0, 0], ["Al", "2g", 0, 0.3462, 0.0311], ["Al", "2h", 0.5, 0.1755, 0.5045], ["As", "1c", 0.5, 0, 0.2621], ["As", "2g", 0, 0.178, 0.7641], ["S", "1b", 0, 0.5, 0.8066], ["S", "2h", 0.5, 0.3367, 0.2687]], "relaxed_in": "r²SCAN", "starting_structure": "a calculated one, made by putting other elements into a structure from the Materials Project or the Crystallography Open Database and relaxing it with the learned potential PET-OMat"}, "values": {"host_band_gap_eV": 2.31, "stable_charges": null, "transition_levels": [{"charges": "+1/-1", "above_valence_band_eV": null, "below_conduction_band_eV": null}]}, "ground_state": {"method": "r²SCAN", "program": "our DFT code", "energy_above_hull_meV_per_atom": 25, "magnetic_order": "none"}, "notes_on_the_results": {"notes": ["VASP then ran HSE06 on three of the defect's structures and on the perfect cell, with the atoms held. Those are the states that were stable in r²SCAN or might become so, and the hybrid hasn't tested any other charge. The valence-band top is the perfect cell's highest level, moved by r²SCAN's step from its k-point to the true top, and the gap of 2.3 eV is HSE06's by our DFT code.", "As the Fermi level rises through the gap, the defect's charge seems to go from +1 to −1. (+1/−1) isn't settled: at a charge of 0, the search for a trapped electron found only one that has at most a quarter of its orbital on any one atom, and whose depth this method can't give. Whatever that state's energy, the charges +1 and −1 cross 1.49 eV above the valence-band top and 0.81 eV below the conduction-band bottom, so the donor level is at least that deep. The charge of −1 may not be stable at all, since the state at a charge of 0 may lie lower.", "Counting from the valence-band top, the study from r²SCAN's energies, in the same gap, has (+1/−1) unsettled at 1.42 eV.", "At a charge of +1, it has 1 S at 1.41 Å. At a charge of −1, it has 3 Al at 1.80 to 2.16 Å.", "These further numbers aren't settled. By HSE06's own states, at +1, 0 and −1, (+1/0) lies 0.01 eV inside the conduction band. The energy of an electron in a wide orbital depends on the cell. At its one k-point, the perfect crystal's lowest empty level lies 0.39 eV above the conduction-band bottom, and the electron gains up to 0.10 eV by exchange with itself."]}, "run_times": {"this_property": ["Our DFT code, r²SCAN single point (11 atoms, 32 k-points): 7 s on 4 vCPUs (AMD EPYC).", "Our DFT code, HSE06 single point with band energies (11 atoms, 32 k-points, bands at 4 k-points): 83 s on 16 vCPUs (AMD EPYC).", "Our DFT code, r²SCAN single point with band energies (11 atoms, 72 k-points, bands at 4 k-points): 14 s on 4 vCPUs (AMD EPYC).", "Our DFT code, r²SCAN DFPT Γ-point phonons, permittivity and Born charges with their ground state (11 atoms, 64 k-points, further k-points of its own for the field's response): 47 s on 16 vCPUs (AMD EPYC).", "pydefect, finite-size charge corrections, 20 runs: 2 to 5 s each on 4 vCPUs, summing to 48 s.", "Its runs, timed or not, include those on the perfect crystal, and the semilocal search for the defect's structures."]}}